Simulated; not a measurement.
{"formula": "FeGe2O4", "space_group": "Imma", "property": "magnetic ordering temperature, exchange couplings and magnons", "method": {"name": "r²SCAN+U (U = 2.5 eV on Fe) fit to collinear orders' energies, with a classical Monte Carlo", "program": "The DFT code and UppASD 6.0.2", "known_error": "On oxides and fluorides with a U it was mostly too low, and came within a quarter of the measured ordering temperature for 7 of 9 in our first test but only 1 of 11 in a second, where it gave 0.1 to 2 times the measured one, and it was far too high for a ferromagnetic iodide."}, "notes": ["These values belong to the calculated collinear order, which may well not be the real one, and another order would have others.", "The couplings are from the energies of collinear orders, with the relaxed crystal held. 20 runs were made, in cells of up to 56 atoms. The k-meshes have 32 to 72 points.", "The model leaves out anisotropy, which can hold a collinear order against a small gain.", "The Curie–Weiss temperature is much rougher than an ordering temperature, and can have the wrong sign where couplings compete.", "A coupling's neighbours are the number of such pairs that an atom of its first site has, on average.", "With the same couplings, quantum spins S would have mean-field and Curie–Weiss temperatures (S + 1)/S times as large as these classical ones.", "With a U the couplings and magnons may still be too strong. Classical spins order too low, which can hide that in the temperature.", "The remaining notes are on the crystal's structure and ground state.", "In our tests on oxides, the gap in r²SCAN with a U missed measured ones by 0.5 eV on average, and was about as often too wide as too narrow.", "r²SCAN+U can choose the wrong magnetic order, or give one to a crystal that really has none.", "With a U, an order of the d orbitals can distort a crystal far more than it really does."], "caution": "Some of these results are doubtful; see the notes after them.", "structure": {"cell": {"a": 5.988, "b": 5.997, "c": 9.229}, "sites": [["Fe", "4e", 0, 0.25, 0.6431], ["Ge", "4a", 0, 0, 0], ["Ge", "4c", 0.25, 0.25, 0.25], ["O", "8h", 0, 0.0131, 0.7996], ["O", "8i", 0.2192, 0.25, 0.0003]], "relaxed_in": "r²SCAN+U (U = 2.5 eV on Fe)", "starting_structure": "a calculated one from the Open Quantum Materials Database"}, "values": {"neel_temperature_K": null, "mean_field_temperature_K": null, "curie_weiss_temperature_K": -31, "model_keeps_the_order": false, "magnon_bandwidth_meV": null, "mean_spins_with_what_they_induce_μB": {"Fe": 4.0}, "chief_couplings": [{"pair": "Fe–Fe", "distance_Å": 3.59, "neighbours": 2, "spins": "opposed", "J_meV": -1.6}, {"pair": "Fe–Fe", "distance_Å": 4.0, "neighbours": 2, "spins": "opposed", "J_meV": -0.28}, {"pair": "Fe–Fe", "distance_Å": 5.99, "neighbours": 2, "spins": "parallel", "J_meV": -0.95}, {"pair": "Fe–Fe", "distance_Å": 6.26, "neighbours": 8, "spins": "parallel", "J_meV": -0.18}, {"pair": "Fe–Fe", "distance_Å": 6.99, "neighbours": 4, "spins": "opposed", "J_meV": -0.15}, {"pair": "Fe–Fe", "distance_Å": 7.24, "neighbours": 2, "spins": "opposed", "J_meV": -0.12}]}, "ground_state": {"method": "r²SCAN+U", "program": "dft", "energy_above_hull_meV_per_atom": 397, "magnetic_order": "antiferromagnetic"}, "notes_on_the_results": {"notes": ["They are fitted to E = −Σ J e·e over pairs of unit vectors, so a positive J favours parallel spins. There are 8 couplings, out to 7.2 Å, which take in those of longer bonds. Of the couplings, 2 are too small to tell from none, and taken as none. The fit misses the energies by 0.06 meV per spin, where those energies span 5.4 meV per spin. With only 7 of the couplings it misses by 0.14, so the others may be standing in for something else, and the results are rough. One of the orders lies 0.74 meV per spin below the calculated order.", "All of one atom's couplings add up to: Fe +1.23 meV. In such a sum each counts as positive where it favours this order. In the model, parallel spins lie 4.6 meV per spin above this order, with the structure held.", "Cooled in UppASD, the model ends in a spiral or canted state, 0.91 meV per spin below this order. That gain is 59.5% of the cooled state's energy. In that state the Fe–Fe pairs at 3.59 Å that are opposed in this order have a mean cosine of −0.31, and the Fe–Fe pairs at 5.99 Å that are parallel in this order have a mean cosine of −0.81.", "In a classical Monte Carlo (UppASD) the cooled state orders at 4.2 K, against 12 K in mean field. Since that state isn't the collinear order that was calculated, neither of its temperatures is given as a value.", "The remaining notes are on the crystal's structure and ground state.", "The crystal's relaxation began in space group I4_1/amd with 14 atoms in the primitive cell, and didn't keep that symmetry.", "Against the structure on which the magnetic orders were first compared, the lowest one's relaxation shifts atoms by up to 0.26 Å."]}, "run_times": {"this_property": ["r²SCAN+U single point, 20 runs (spin-polarised): from 11 s (28 atoms, 72 k-points) to 68 s (56 atoms, 32 k-points) on 16 vCPUs (AMD EPYC), summing to 10 min.", "UppASD, classical Heisenberg Monte Carlo temperature scan with the model's ground state (4 spins and 40 couplings per cell, supercells of some thousands of spins): 45 s on 16 vCPUs (Intel Xeon).", "Together these used 3.0 vCPU-hours."]}}